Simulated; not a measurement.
{"formula": "Cu6TaNbTe8", "space_group": "P-4m2", "property": "electronic permittivity and Born charges", "method": {"name": "HSE06 perturbation theory, with the ions held, on the structure from r²SCAN+rVV10", "program": "dft", "known_error": "In our tests of HSE06 on 19 crystals without moments, the electronic permittivity was typically 2% from the measured one, and at worst 35% too low."}, "notes": ["The indices and the reflectance, at normal incidence, hold well below the gap and above the vibrations, and the polarisability is by Clausius and Mossotti's relation.", "Tensors have x along a and y in the plane of a and b, and a Born tensor is that of the atom at its site's listed position, with a row for each direction of the field. An element's sites are numbered in the structure's order.", "The structure's stability wasn't tested in HSE06.", "The values leave out spin–orbit coupling.", "The remaining notes are on the crystal's structure and ground state.", "r²SCAN+rVV10 puts Cu's and Ag's filled d levels too high, so such a compound's gap is typically 0.6 to 1.1 eV too narrow, and can close."], "caution": "Some of these results are doubtful; see the notes after them.", "structure": {"cell": {"a": 8.347, "c": 5.902}, "sites": [["Cu", "1a", 0, 0, 0], ["Cu", "1b", 0.5, 0.5, 0], ["Cu", "4i", 0.2504, 0.2504, 0.5], ["Ta", "1c", 0.5, 0.5, 0.5], ["Nb", "1d", 0, 0, 0.5], ["Te", "4j", 0.2594, 0, 0.2408], ["Te", "4k", 0.2407, 0.5, 0.2405]], "relaxed_in": "r²SCAN+rVV10", "starting_structure": "a calculated one from the Materials Project"}, "values": {"electronic_permittivity": 8.23, "refractive_index": 2.87, "principal_refractive_indices": [2.868, 2.868, 2.868], "birefringence": 0.0, "reflectance_below_the_gap": 0.233, "electronic_polarisability_Å3_per_formula_unit": 69.4, "electronic_permittivity_tensor": [[8.22, 0, 0], [0, 8.22, 0], [0, 0, 8.23]], "born_charges_e": [{"site": "Cu1", "mean": 0.22, "tensor": [[0.17, 0, 0], [0, 0.17, 0], [0, 0, 0.3]]}, {"site": "Cu2", "mean": 0.24, "tensor": [[0.2, 0, 0], [0, 0.2, 0], [0, 0, 0.32]]}, {"site": "Cu3", "mean": 0.23, "tensor": [[0.25, 0.06, 0.02], [0.06, 0.25, -0.02], [0.02, -0.02, 0.19]]}, {"site": "Ta", "mean": 1.44, "tensor": [[1.44, 0, 0], [0, 1.44, 0], [0, 0, 1.45]]}, {"site": "Nb", "mean": 1.31, "tensor": [[1.32, 0, 0], [0, 1.32, 0], [0, 0, 1.3]]}, {"site": "Te1", "mean": -0.49, "tensor": [[-1.1, 0, 0.84], [0, 0.11, 0], [0.85, 0, -0.49]]}, {"site": "Te2", "mean": -0.54, "tensor": [[-1.11, 0, -0.82], [0, 0.03, 0], [-0.81, 0, -0.54]]}]}, "ground_state": {"method": "r²SCAN+rVV10", "program": "dft", "energy_above_hull_meV_per_atom": 0, "magnetic_order": "none"}, "notes_on_the_results": {"notes": ["Where the gap without exact exchange is narrow or closed, as it is here, HSE06's electronic permittivity can be far off."]}, "run_times": {"this_property": ["HSE06 single point (16 atoms, 24 k-points): 42 s on 16 vCPUs (Intel Xeon).", "HSE06 DFPT permittivity and Born charges with their ground state (16 atoms, 24 k-points, further k-points of its own for the field's response): 3.4 min on 32 vCPUs (Intel Xeon).", "Together these used 2.0 vCPU-hours."]}}